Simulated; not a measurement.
{"property": "capture of carriers at a defect's level", "host": "germanium", "formula": "Ge", "space_group": "Fd-3m", "defect": "Ru on a site of Ge", "symbol": "Ru_Ge", "level": "(0/-1)", "series": ["Capture at the levels of Ru_Ge in germanium", "Capture at the (0/-1) level of Ru_Ge in germanium, alone and with a neighbouring defect", "Capture at the (0/-1) level of defects on a site of Ge in germanium", "Capture at the (0/-1) level of Ru on a group-IV site, in several hosts"], "method": "Every value is calculated by DFT, and not measured, in our plane-wave PAW DFT code. Each is under its method's name: the screened hybrid HSE06; DD-r²SCAN, which is r²SCAN with a share of 1/ε∞ = 0.065 of unscreened exact exchange; the middle-range hybrid HISS; or plain r²SCAN, whose gap is too narrow. The cell has 216 sites, on the measured lattice (at 298 K, doi:10.1107/S0021889875010965), with a shifted 2×2×2 k-mesh and smooth cutoffs centred on 360 eV (HSE06 and HISS) and 450 eV (DD-r²SCAN and r²SCAN). The defect's runs and the band edges take large frozen cores for Ge. Each charge's start came from a search of many sites, shapes and spins in r²SCAN and HSE06. HSE06 relaxed those starts. To find two states that a downhill path joins, one charge's structure is then given the other charge and relaxed. Each method relaxed both states at those spins, and followed each along the line through the minima, with closed shells kept unpolarised. Lower electronic states were searched for at both minima's structures, and not at the other points. The points take a looser SCF tolerance than the default, which moved a test's energy by under 0.2 meV. Where the carrier leaves its orbital on the defect, the difference of the two curves is extended as a straight line. Levels have Kumagai and Oba's correction (Phys. Rev. B 89, 195205), and count from that method's own band edges. Cross-sections follow Alkauskas, Yan and Van de Walle (Phys. Rev. B 90, 075202), on each method's anharmonic curves. All take HSE06's electron–phonon coupling with the bands within 26 meV of the edge, uncorrected for the cell's charge, and a point charge's Sommerfeld factor at HSE06's harmonic mean mass. That analysis is by our own code. There is no spin–orbit coupling, dispersion term, vibrational entropy or narrowing of the gap by vibrations.", "lab_check": {"result": "This kind missed most of the marks that were set before it was compared with measurements. Only its levels passed. The figures are HSE06's, mostly for Si, Ge and GaN, and no gate oxide or silicon nitride was checked.", "levels": "Passed in HSE06 and DD-r²SCAN, and missed in the other two. 55 of 57 were found, and missed by 0.13 eV on average (10% of the gap), and by up to 0.67. DD-r²SCAN's missed by 0.13, HISS's by 0.18 and r²SCAN's by 0.28. Differences within a host missed by 0.14 eV, which is 90% of their mean size, though those over 0.2 eV had the right sign in 93% of pairs. The only three in oxides (Ga₂O₃ and ZnO) were all about 0.4 eV too shallow (34 to 71% of their depth). HSE06's gaps of GaN and AlN are 8% too narrow, and the other hybrids' 5 to 16% too wide. Oxides' gaps may be further off.", "relaxation_energies": "Missed. 20 were too large by 0.17 eV on average (53% of the measured mean), as an offset and not a factor, and the other hybrids' were larger still. In GaN about 0.07 eV of that comes from how the measured ones are defined. Changes within a host were good to 28%, and those over 0.1 eV had the right sign in 96% of pairs. Ten phonon energies were 37% too low, largely as they leave out the ions beyond the cell.", "light": "Missed. All 16 energies were too low, by 0.45 eV on average (17%; DD-r²SCAN's missed by 12% and HISS's by 11%) and by up to 1.3 in ZnO, though changes over 0.2 eV within a host all had the right sign. Ten widths in GaN were within 11% on average, but their order was unreliable.", "cross_sections": "Missed badly. 30 of 44 got a value. The 16 that release under three times their relaxation energy were off by a median factor of 10, and by up to 10⁵. The other 14 were off by a median factor of about 6,000, and by up to 10¹⁰ or more, nearly all too low, as were all 7 at attractive centres.", "barriers": "Missed. The cross-sections' own had a value for only 11, which missed by 0.02 eV on average, or as much as their size. Of the 16 classical barriers on the curves, 8 were under 0.1 eV, and the rest were 0.12 to 2.3 eV. So a high barrier or a small cross-section here doesn't show that the real capture is slow."}, "known_error": "A random sample, of 69 levels of 25 defects, was repeated in HSE06 in a cell about twice as large, at one k-point. In gaps over 2 eV the levels moved by 0.3% of the gap on average, the relaxation energies by 1.5% of their mean and the barriers by 5% of theirs. In narrower gaps those were 1.3%, 7% and 27%, the last mostly in a few cases. Cross-sections typically moved under twofold, but at worst by over 10⁵ (in Ge). By the later, fuller set of those repeats, about one in nine distances between the minima, and one in seven Huang–Rhys factors, moved by 10% or more. Searching 26 crossings in all coordinates changed their barriers by about 20% of their mean, and lowered 5 by over 0.1 eV. In a small cell, VASP's HSE06 repeated 172 sums of the two relaxation energies to 0.3% of their mean in the wider gaps, and to 0.5% in the narrower. In one more it ended in another electronic state, and was 55% higher. A barrier that rests on an extended curve is rough. Searching 47 defects again, with three times the random moves, found a state that was over 0.1 eV lower at 5 of their 154 stable charges (3%), all in oxides.", "definitions": "Q is the mass-weighted distance along the straight line from the higher charge's minimum (x = 0) to the lower's (x = 1). A charge's relaxation energy is its energy at the other's structure above its own minimum. Its phonon energy is from the cell's curvature along Q about that minimum, and its Huang–Rhys factor counts the phonons in its relaxation. A barrier on the curves is the least classical energy at which the two states meet, with the carrier at its band's edge. Tunnelling or a crossing off the line can make a real activation energy far lower, and a repulsive centre's field adds to it. Marcus's is (released − λ)²/4λ, for the mean relaxation energy λ, where the two are within twofold. A capture is inverted if it releases more than the final charge's relaxation energy. Light's energies are vertical ones, between the level and that band's edge. They're given where they lie in the gap and both charges keep the carrier on the defect, and don't show that it glows. A width is at half height, for a Gaussian. It takes one vibration along the line for all those in the cell, and so is narrower than they would give wherever soft and stiff ones both take part. A cross-section is for direct capture by many phonons alone, into one final structure, and is the coefficient over √(3kT/m), with the density-of-states mass. It leaves out capture through excited or hydrogen-like states, other vibrations, Auger capture and light, so a real one can be far larger. The carrier is taken to be in its band, though many oxides trap holes by themselves. A host's atom between the sites, with an empty site beside it, has sometimes just swung aside by about 1 Å, with its bonds whole. A small v is a vacancy.", "notes_with_values_in_HSE06_unless_they_name_another_method": ["Some of these results are doubtful; see the notes after them."], "band_gap_eV": {"HSE06": 0.79, "DD-r²SCAN": 0.7, "HISS": 1.06, "r²SCAN": 0.45}, "level_above_valence_band_eV": {"HSE06": 0.76, "DD-r²SCAN": 0.72, "HISS": 0.86, "r²SCAN": 0.53}, "distance_between_the_minima_u½Å": {"HSE06": 2.74, "DD-r²SCAN": 2.29, "HISS": 3.08, "r²SCAN": 0.54}, "longest_move_of_an_atom_Å": {"HSE06": 0.12, "DD-r²SCAN": 0.1, "HISS": 0.13, "r²SCAN": 0.01}, "states": [{"charge": 0, "net_spin_μB": 0, "structure_in_HSE06": "One Ru lies on a 4-fold site of Ge, with 4 Ge at 2.37 Å.", "relaxation_energy_eV": {"HSE06": 0.11, "DD-r²SCAN": 0.09, "HISS": 0.17, "r²SCAN": 0.01}, "phonon_energy_meV": {"HSE06": 11, "DD-r²SCAN": 12, "HISS": 12, "r²SCAN": 20}, "Huang_Rhys_factor": {"HSE06": 9.9, "DD-r²SCAN": 7.4, "HISS": 14.0, "r²SCAN": 0.71}}, {"charge": -1, "net_spin_μB": 1, "structure_in_HSE06": "One Ru lies on a 4-fold site of Ge, with 4 Ge at 2.35 to 2.38 Å.", "relaxation_energy_eV": {"HSE06": 0.07, "DD-r²SCAN": 0.01, "HISS": 0.14, "r²SCAN": 0.01}, "phonon_energy_meV": {"HSE06": 11, "DD-r²SCAN": 11, "HISS": 12, "r²SCAN": 19}, "Huang_Rhys_factor": {"HSE06": 5.8, "DD-r²SCAN": 1.3, "HISS": 12.0, "r²SCAN": 0.65}}], "electron_capture": {"reaction": "Ru_Ge(0) + e⁻ → Ru_Ge(-1)", "centre": "neutral", "energy_released_eV": {"HSE06": 0.04, "DD-r²SCAN": -0.02, "HISS": 0.21, "r²SCAN": -0.08}, "barrier_rests_on_an_extended_curve_in": "HISS", "barrier_on_the_curves_eV": {"HSE06": 0.01, "DD-r²SCAN": 0.02, "HISS": 0.01, "r²SCAN": 0.15}, "Marcus's_barrier_eV": {"HSE06": 0.01, "HISS": 0.0, "r²SCAN": 0.17}, "emitted_light_eV": {"HISS": 0.07}, "absorbed_light_that_frees_the_carrier_eV": {"HSE06": 0.15, "DD-r²SCAN": 0.07, "HISS": 0.38}, "direct_multiphonon_cross_section_at_300_K_cm²": {"HSE06": 2.3e-15, "DD-r²SCAN": 8.7e-16, "HISS": 8.6e-15, "r²SCAN": 1.5e-17}, "its_range_among_the_hybrids_in_decades": 1.0, "in_HSE06": {"coupling_eV_per_u½Å": 0.0097, "coupling_taken_at": "Ru_Ge(-1)", "Sommerfeld_factor_at_300_K": 1.0, "coefficient_at_300_K_cm³_per_s": 5.9e-08, "cross_section_cm²": {"150 K": 3.1e-15, "450 K": 1.8e-15}, "its_activation_energy_near_300_K_eV": -0.01}}, "hole_capture": {"reaction": "Ru_Ge(-1) + h⁺ → Ru_Ge(0)", "centre": "attractive", "energy_released_eV": {"HSE06": 0.76, "DD-r²SCAN": 0.72, "HISS": 0.86, "r²SCAN": 0.53}, "barrier_rests_on_an_extended_curve_in": "DD-r²SCAN and HISS", "barrier_on_the_curves_eV": {"HSE06": "not found, as too few points count", "DD-r²SCAN": 2.17, "HISS": 0.74, "r²SCAN": "over 2.5"}, "Marcus's_barrier_eV": {"HSE06": 1.24, "HISS": 0.78, "r²SCAN": "over 2.5"}, "emitted_light_eV": {"HSE06": 0.64, "DD-r²SCAN": 0.63, "HISS": 0.68}, "its_width_at_0_K_eV": {"HSE06": 0.08, "DD-r²SCAN": 0.08, "HISS": 0.11}, "absorbed_light_that_frees_the_carrier_eV": {"HISS": 1.0}, "doubts_on_the_cross_section": "An attractive centre often captures much faster through its hydrogen-like states.", "direct_multiphonon_cross_section_at_300_K_cm²": {"DD-r²SCAN": "under 1e-24", "HISS": 1.3e-23, "r²SCAN": "under 1e-24"}, "in_HSE06": {"coupling_eV_per_u½Å": 0.017, "coupling_taken_at": "Ru_Ge(-1)", "Sommerfeld_factor_at_300_K": 3.2}}, "agreement_between_methods": {"the_level_lies": {"in the gap's upper half": "HSE06 and HISS", "outside the gap": "DD-r²SCAN and r²SCAN"}, "the_lower_barrier_on_the_curves_is": {"the electron's": "DD-r²SCAN, HISS and r²SCAN"}, "the_electron's_capture_is": {"not inverted": "HSE06, DD-r²SCAN and r²SCAN", "inverted": "HISS"}, "the_hole's_capture_is": {"inverted": "HSE06, DD-r²SCAN, HISS and r²SCAN"}, "range_of_λ_among_the_hybrids_as_percent_of_its_mean": 106}, "atoms_in_HSE06": {"orbital_that_takes_the_carrier": "By Löwdin's projections at x = 0.5 and one k-point, which can make like atoms differ, it has 23% on Ru1 (mostly d), 18% on Ge1 (mostly p) and 6% on Ge4 (mostly p), and 13% on the half of the atoms that is furthest from the defect.", "bonds_and_near_distances_that_change_most_Å_from_0_to_-1": ["Ge6–Ge1 2.467 → 2.442", "Ge7–Ge1 2.467 → 2.442", "Ge5–Ge1 2.467 → 2.443", "Ge3–Ge9 2.467 → 2.447", "Ge4–Ge10 2.467 → 2.448", "Ge8–Ge2 2.467 → 2.448"], "columns": "atom | place at x = 0, in Å from the defect's middle | move to x = 1, in Å | moments at x = 0 and 1, in μB", "nearest_atoms": ["Ru1 | 0.00 0.00 0.00 | -0.07 -0.07 0.06 | 0.00 0.41", "Ge1 | -1.37 -1.37 1.37 | -0.07 -0.07 0.07 | 0.00 0.09", "Ge2 | 1.37 1.37 1.37 | -0.01 -0.01 -0.09 | 0.00 0.03", "Ge3 | 1.37 -1.37 -1.37 | -0.01 0.09 0.01 | 0.00 0.03", "Ge4 | -1.37 1.37 -1.37 | 0.09 -0.01 0.01 | 0.00 0.03", "Ge5 | -2.82 -2.82 0.00 | -0.03 -0.03 0.03 | 0.00 0.01", "Ge6 | -2.82 0.00 2.82 | -0.03 -0.03 0.03 | 0.00 0.01", "Ge7 | 0.00 -2.82 2.82 | -0.03 -0.03 0.03 | 0.00 0.01", "Ge8 | 2.82 2.82 0.00 | 0.02 0.02 0.00 | 0.00 0.04", "Ge9 | 2.82 0.00 -2.82 | 0.02 0.00 -0.02 | 0.00 0.04", "Ge10 | 0.00 2.82 -2.82 | 0.00 0.02 -0.02 | 0.00 0.04"]}, "curves_in_HSE06": {"columns": "x | Q in u½Å | the cell's energy in eV above its own minimum, of Ru_Ge(0) | of Ru_Ge(-1). Brackets mark a point that the curve leaves out, as one charge's electrons are changing their state there or before it, and a dash one that wasn't obtained.", "points": ["-4.62 | -12.68 | 2.571 | –", "-3.35 | -9.18 | 1.386 | (1.425)", "-2.20 | -6.05 | 0.604 | (0.671)", "-1.10 | -3.01 | 0.147 | (0.223)", "0.00 | 0.00 | 0.000 | (0.065)", "0.25 | 0.69 | 0.007 | 0.057", "0.50 | 1.37 | 0.029 | 0.027", "0.75 | 2.06 | 0.064 | 0.007", "1.00 | 2.74 | 0.113 | 0.000", "2.13 | 5.85 | 0.497 | 0.151", "3.24 | 8.88 | 1.128 | 0.616", "4.32 | 11.85 | 2.033 | 1.417", "5.42 | 14.86 | (3.282) | 2.606"]}, "host_crystal": {"primitive_cell_Å": ["0.0000 2.8289 -2.8289", "-2.8285 -2.8288 0.0000", "0.0000 2.8289 2.8289"], "supercell_matrix": [[3, 6, 3], [3, 0, 3], [3, 0, -3]], "nearest_image_Å": 17, "means_over_directions_in_HSE06": {"optical_permittivity": 15.36, "static_permittivity": 15.4}, "masses_of_one_band_and_valley_in_HSE06": {"electron": {"density_of_states": 0.21, "harmonic_mean": 0.12}, "hole": {"density_of_states": 0.39, "harmonic_mean": 0.077}}}, "notes_on_the_results": {"notes_with_values_in_HSE06_unless_they_name_another_method": ["In HSE06 and HISS the carrier changes its orbital on the defect between the minima. The curves keep to one orbital, so barriers beyond that change are less sure.", "In DD-r²SCAN and r²SCAN the level lies outside the gap, so one of the two charges would give up its carrier to a band.", "In r²SCAN the carrier's orbital reaches across much of the cell, so its values may depend on the cell's size."]}, "run_times": ["HSE06 relaxation and search for lower electronic states in our DFT code, 3 runs (216 atoms): 37 to 50 s each on one H200.", "HSE06 in our DFT code: both charges' relaxations, the points of both curves, and the searches for lower electronic states (216 atoms): 408 s on one H200.", "HSE06 relaxation of the perfect supercell, and band edges in the primitive cell, in our DFT code (216 atoms): 15 s on one H100.", "HSE06 electron–phonon couplings with the band edges in our DFT code (216 atoms): 245 s on one H200.", "DD-r²SCAN in our DFT code: both charges' relaxations, the points of both curves, and the searches for lower electronic states (216 atoms): 719 s on one H200.", "DD-r²SCAN relaxation of the perfect supercell, and band edges in the primitive cell, in our DFT code (216 atoms): 23 s on one H200.", "HISS in our DFT code: both charges' relaxations, the points of both curves, and the searches for lower electronic states (216 atoms): 566 s on one H200.", "HISS relaxation of the perfect supercell, and band edges in the primitive cell, in our DFT code (216 atoms): 36 s on one H200.", "r²SCAN in our DFT code: both charges' relaxations, the points of both curves, and the searches for lower electronic states (216 atoms): 2,323 s on 32 vCPUs (AMD EPYC).", "r²SCAN relaxation of the perfect supercell, and band edges in the primitive cell, in our DFT code (216 atoms): 61 s on 32 vCPUs (AMD EPYC)."]}